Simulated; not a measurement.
{"formula": "Ba6In5N", "space_group": "R-3c", "property": "pair of antisites", "of": {"defect": "Ba and In on each other's sites", "charge": 0}, "method": {"name": "r²SCAN supercell, relaxed in a fixed cell", "program": "dft", "known_error": "It wasn't checked against measurement; in our tests larger cells changed it by up to 0.52 eV, and may change it by more where the two atoms aren't neighbours or leave their sites."}, "notes": ["Two nearby atoms of unlike elements, from among Ba and In, were exchanged in a ferromagnetic supercell of 72 atoms that repeats every 14.3 Å, and all atoms were relaxed in the fixed cell.", "An element's sites are numbered in the order in which the structure lists them."], "caution": "Some of these results are doubtful; see the notes after them.", "values": {"energy_to_exchange_two_nearby_atoms_eV": 2.02}, "structure": {"cell": {"a": 8.276, "c": 44.361}, "sites": [["Ba", "36f", 0.0178, 0.4505, 0.2016], ["In", "12c", 0, 0, 0.1937], ["In", "18e", 0.7858, 0, 0.25], ["N", "6b", 0, 0, 0]], "relaxed_in": "r²SCAN", "starting_structure": "a measured one from the Crystallography Open Database"}, "ground_state": {"method": "r²SCAN", "program": "dft", "energy_above_hull_meV_per_atom": 0, "magnetic_order": "ferromagnetic", "kind_of_order_is_decided_in_this_method": false}, "notes_on_the_results": {"notes": ["The cheapest pair that stays exchanged is Ba–In2 (3.57 Å), whose exchange takes 2.02 eV.", "The mean distance to the atoms that were nearest to each site goes from 2.78 to 4.22 Å with In on Ba's site (1 N) and from 3.07 to 3.63 Å with Ba on In2's site (4 In, which end at 3.40 to 3.90 Å). The distances that shorten by 0.4 Å or more, to under 3.6 Å, are 1 In–In from 3.67 to 2.98 Å, 1 In–In from 3.88 to 3.03 Å and 1 In–In from 3.78 to 3.21 Å. In all, 1 In and 2 Ba move by 0.6 to 1.1 Å.", "It changes the crystal's net moment by −2.59 μB. The supercell loses most of its net moment, so a lone defect's effect on the moment may be very different.", "A learned potential (PET-OMat) gave DFT its first guesses, and found no other low minimum by pushing the atoms around this pair, leaving aside any in which it goes back. Also relaxed: Ba–In1 (3.76 Å), 0.29 eV higher; Ba–In2 (3.88 Å), 0.60 eV higher. That comparison is only on the relaxation's coarser k-points. Ba–In1 (3.67 Å) and Ba–In2 (3.78 Å) don't count, since on relaxing one of the two atoms goes back to its own site.", "The remaining notes are on the crystal's structure and ground state.", "The magnetic order is undecided, since a rougher run with opposed spins, which are slight within the atomic spheres, ended near or below parallel spins and wasn't followed up. DFT often gives a metal weak moments that the real one lacks, so this one's may not be real."]}, "run_times": {"this_property": ["The learned potential PET-OMat, relaxations of a supercell with an antisite pair (72 atoms, 5 defect positions): 75 s on 16 vCPUs (Intel Xeon).", "r²SCAN relaxation in a fixed cell, 7 runs (72 atoms, 8 k-points, spin-polarised): from 10 min (7 steps) to 22 min (21 steps) on 16 vCPUs, summing to 1.9 h.", "r²SCAN single point, 4 runs (24 atoms, spin-polarised): from 81 s (24 k-points) to 6.7 min (192 k-points) on 16 vCPUs (Intel Xeon), summing to 13 min.", "r²SCAN single point (72 atoms, 4×4×4 k-mesh, spin-polarised): 23 min on 32 vCPUs (Intel Xeon).", "Together these used 47 vCPU-hours.", "Its runs, timed or not, include those on the perfect crystal."]}}